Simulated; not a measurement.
{"formula": "K5H4Cl", "space_group": "R-3m", "property": "band gap", "method": {"name": "HSE06, without phonons or spin–orbit coupling, but for the values that name the coupling", "program": "dft"}, "notes": ["Coordinates of k are in the reciprocal axes of the conventional cell."], "values": {"band_gap_eV": 4.68, "gap_type": "direct", "valence_top_at": "zone-boundary point k = (0, 0.5, 1)", "conduction_bottom_at": "zone-boundary point k = (0, 0.5, 1)", "least_direct_gap_eV": 4.68, "band_gap_with_spin_orbit_eV": 4.68}, "structure": {"cell": {"a": 4.107, "c": 50.393}, "sites": [["K", "3a", 0, 0, 0], ["K", "6c", 0, 0, 0.2055], ["K", "6c", 0, 0, 0.3972], ["H", "6c", 0, 0, 0.0958], ["H", "6c", 0, 0, 0.3014], ["Cl", "3b", 0, 0, 0.5]], "relaxed_in": "r²SCAN", "starting_structure": "a calculated one from the Alexandria database"}, "ground_state": {"method": "r²SCAN", "program": "dft", "energy_above_hull_meV_per_atom": 10, "band_gap_eV": 4.07, "magnetic_order": "none"}, "notes_on_the_results": {"notes": ["Spin–orbit coupling doesn't change the gap in r²SCAN on this structure, and so is taken not to change HSE06's."], "on_the_method": {"known_error": "In our tests on ten ionic halides to which it gave 4 to 6 eV, HSE06 was 1.1 to 2.6 eV narrower than the measured band gap."}}, "run_times": {"this_property": ["HSE06 single point with band energies (10 atoms, 25 k-points, bands at 5 k-points): 12 s on 16 vCPUs (Intel Xeon).", "r²SCAN+SOC single point with band energies (10 atoms, 49 k-points, with a search for the band edges over many further k-points): 8 s on 16 vCPUs (Intel Xeon).", "Together these used 5.3 vCPU-minutes.", "Of these, the runs added for a study of the band edges with spin–orbit coupling (methods run: r²SCAN+SOC) used 2.1 vCPU-minutes.", "A calculation may also rest on runs that weren't added for it."]}}